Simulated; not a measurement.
{"formula": "Li2SrSiSe4", "space_group": "I-42m", "property": "spin–orbit splittings at the band edges", "method": {"name": "r²SCAN with spin–orbit coupling", "program": "dft", "known_error": "In our tests on 11 semiconductors with no atom heavier than tellurium, r²SCAN's split-off energies were typically 5% under the measured ones (in Carrier and Wei, arXiv:cond-mat/0403409), while its gaps are usually too narrow, and its spin splittings have had only one test against measurement (Sakano et al., arXiv:1205.3005)."}, "notes": ["The bands, and so the gap, were made self-consistent with spin–orbit coupling, with no atom moved.", "Coordinates of k are in the reciprocal axes of the conventional cell.", "The remaining notes are on the crystal's structure and ground state.", "The gap in r²SCAN is typically 20 to 30% too narrow, by our tests."], "values": {"r²SCAN_gap_without_the_coupling_eV": 2.38, "r²SCAN_gap_with_the_coupling_eV": 2.37, "valence_top_at": "zone-boundary point k = (0, 0, 1)", "conduction_bottom_at": "zone-boundary point k = (0, 0, 1)", "valence_spin_splitting_meV": 2, "valence_spin_splitting_coefficient_α_eV_Å": 0.1, "conduction_spin_splitting_meV": 0, "conduction_spin_splitting_coefficient_α_eV_Å": "under 0.05"}, "structure": {"cell": {"a": 6.855, "c": 8.077}, "sites": [["Li", "4d", 0, 0.5, 0.25], ["Sr", "2a", 0, 0, 0], ["Si", "2b", 0, 0, 0.5], ["Se", "8i", 0.1929, 0.1929, 0.3394]], "relaxed_in": "r²SCAN", "starting_structure": "a calculated one, made by putting other elements into a structure from the Materials Project or the Crystallography Open Database and relaxing it with the learned potential PET-OMat"}, "ground_state": {"method": "r²SCAN", "program": "dft", "energy_above_hull_meV_per_atom": 0, "magnetic_order": "none"}, "notes_on_the_results": {"notes": ["Without the coupling, neither edge is a threefold level that lies clear of the other bands, so no split-off energy is given.", "Spins at the valence edge: the band's two branches lie 2.0 meV apart. The edge lies 0.013 Å⁻¹ from the zone-boundary point k = (0, 0, 1), where time reversal makes them meet, and under 1 meV higher than the band there. Near that point they part by 2αk, with a linear coefficient α of 0.10 eV Å across [0 0 1] and next to nothing along it. The spins turn the opposite way to k as k goes round the point, in Dresselhaus's pattern. Their component along any one axis makes up at most 50% of their squared length, with each direction of k weighted by its splitting squared. Rashba's pattern makes up 0% of the spins' squared length, with the same weights.", "Spins at the conduction edge: the band's two branches lie within 1 meV of each other. Near the zone-boundary point k = (0, 0, 1) they have no splitting that is linear in k, or one with a coefficient under 0.05 eV Å. The fit gives about 0.034, which is too small to be resolved here."]}, "run_times": {"this_property": ["r²SCAN+SOC single point with band energies (8 atoms, 75 k-points, with a search for the band edges over many further k-points): 17 s on 16 vCPUs (AMD EPYC)."]}}